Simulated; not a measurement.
{"formula": "Ba2Pd2Ga", "space_group": "Fdd2", "property": "Bader charges", "method": {"name": "r²SCAN, with Bader's analysis of the density", "program": "our DFT code", "known_error": "In our tests on over 100 crystals, our DFT code's and VASP's mean charges of an element differed by 0.01 e in the median, and by about 0.3 e at most, in perchlorates, where our DFT code's match a calculation with all the electrons."}, "notes": ["A Bader charge is not an oxidation state: in a salt it's usually smaller, and in an alloy it also counts how the atoms share the space.", "Our own script averages the atoms' charges, and gives any maximum of the density on a bond between two like atoms of a non-metal or metalloid to those atoms.", "Electrons between the atoms, as in an electride, count as an atom's unless the density has a maximum there."], "structure": {"cell": {"a": 10.725, "b": 16.057, "c": 6.213}, "sites": [["Ba", "16b", 0.0804, 0.1997, 0], ["Pd", "16b", 0.0908, 0.1292, 0.4929], ["Ga", "8a", 0, 0, 0.2824]], "relaxed_in": "r²SCAN", "starting_structure": "a calculated one, made by putting other elements into a structure from the Materials Project or the Crystallography Open Database and relaxing it with the learned potential PET-OMat"}, "values": {"mean_charges_e": {"Ba": 1.14, "Pd": -0.99, "Ga": -0.29}, "mean_basin_volumes_Å3": {"Ba": 28.1, "Pd": 26.7, "Ga": 24.2}}, "ground_state": {"method": "r²SCAN", "program": "our DFT code", "energy_above_hull_meV_per_atom": 20, "magnetic_order": "none"}, "run_times": {"this_property": ["Our DFT code, r²SCAN single point with Bader charges (10 atoms, 375 k-points): 63 s on 4 vCPUs (AMD EPYC)."]}}